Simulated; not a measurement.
{"formula": "La2NpO6", "space_group": "C2/m", "property": "Mössbauer parameters", "of": {"nucleus": "237Np"}, "method": {"name": "r²SCAN", "program": "dft", "known_error": "In our tests its isomer shifts missed 6 measured ones by 6 mm/s on average, of a range of 92."}, "notes": ["The parameters are for atoms at rest. They are calculated with harder PAW data than usual. Velocities are for the γ ray of 59.54 keV. They are calculated without the U, on the structure and in the magnetic order that r²SCAN+U gave. The coupling is eQVzz, for the ground level's tabulated quadrupole moment Q of +3886 mb (Stone, IAEA, INDC(NDS)-0833, 2021).", "The isomer shift is against NpAl₂, from the density at the nucleus by a straight line that is fitted to the measured shifts of 6 sites. So few sites, of which only one is in a metal, make the known error itself unsure. The one of Np(VI) was missed by 16 mm/s when it was left out of the fit. We haven't compared this nucleus's calculated couplings with measured ones.", "Spin–orbit coupling is left out, which can move the gradients at and beside Np. In our tests it moved some heavy elements' by next to nothing, and Bi's in Bi₂Se₃ by over half.", "The gradients are those of the magnetic state, whose order, uneven filling of the orbitals or slight distortion can give a site a gradient or an asymmetry that the structure's symmetry forbids.", "The remaining notes are on the crystal's structure and ground state.", "The crystal lies 28 meV per atom above another structure of this formula, one built by analogy with a form of La₂MoO₆, in space group Cc.", "The ground state's moments on neptunium are the spins alone, without the orbital moments that spin–orbit coupling brings. The real moments on neptunium, and their order, may be quite different, or they may vanish.", "With spin–orbit coupling a gap in r²SCAN+U is usually too narrow, so it needn't be nearer the real one than the gap without.", "r²SCAN+U can choose the wrong magnetic order, or give one to a crystal that really has none."], "caution": "The crystal's structure or ground state is in some doubt; see the notes after the results.", "structure": {"cell": {"a": 6.677, "b": 4.106, "c": 9.467, "beta": 90.63}, "sites": [["La", "4i", 0.3302, 0, 0.3354], ["Np", "2a", 0, 0, 0], ["O", "4i", 0.0088, 0, 0.7966], ["O", "4i", 0.3257, 0, 0.0526], ["O", "4i", 0.3298, 0, 0.5952]], "relaxed_in": "r²SCAN+U (U = 1 eV on Np)", "starting_structure": "a calculated one, made by putting other elements into a structure from the Materials Project or the Crystallography Open Database and relaxing it with the learned potential PET-OMat"}, "values": {"sites": {"Np": {"isomer_shift_mm_per_s": -50, "quadrupole_coupling_mm_per_s": null}}}, "ground_state": {"method": "r²SCAN+U", "program": "dft", "energy_above_hull_meV_per_atom": 28, "magnetic_order": "ferromagnetic", "kind_of_order_is_decided_in_this_method": false}, "notes_on_the_results": {"notes": ["At Np the calculation gives a quadrupole coupling eQVzz of −71.23 mm/s, from Vzz = −36.4 at 79° to its shortest bond (to O) and η = 0.77, with Vzz in 10²¹ V/m².", "No quadrupole coupling is given as a value, since the f shell may be partly filled, and this calculation can't be relied on for which of its orbitals are filled.", "No hyperfine field is given, since at Np it usually comes mostly from the 5f electrons' orbital moment, which needs spin–orbit coupling.", "The remaining notes are on the crystal's structure and ground state.", "The crystal's relaxation began in space group P-3m1 with 9 atoms in the primitive cell, and didn't keep that symmetry.", "The magnetic order is undecided, since the lowest states are too close to rank with confidence.", "The electrons with a U may settle in several states, and this is the lowest that a search found in this cell. An order of f orbitals can distort a crystal far more here than it really does."]}, "run_times": {"this_property": ["r²SCAN single point (9 atoms, 72 k-points, spin-polarised): 19 s on 4 vCPUs (Intel Xeon).", "r²SCAN single point (9 atoms, 288 k-points, spin-polarised): 23 s on 16 vCPUs (Intel Xeon).", "r²SCAN single point with electric field gradients (9 atoms, 288 k-points, spin-polarised, 800 eV cutoff): 54 s on 16 vCPUs (Intel Xeon).", "Together these used 22 vCPU-minutes."]}}